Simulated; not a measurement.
{"film": "amorphous In–Ga–Zn oxide (In:Ga:Zn = 1:1:2)", "defect": "one H in an oxygen vacancy", "method": "Plane-wave PAW DFT in VASP 6.6.1, with the potentials In_d, Ga_d_GW, Zn, O and H, at 450 eV, in a periodic amorphous cell of about 72 metal atoms, made self-consistent at the one k-point (¼, ¼, ¼). Each run begins with a rough one in PBEsol, which in a charged cell gives a BRMIX warning, as it starts from neutral atoms. Every run is a single point at a structure that r²SCAN relaxed in our DFT code, in a cell that a learned potential had quenched. A defect's structure is a minimum from a search about one site. It needn't be the lowest there, nor its charge the stable one. The cell has one defect for about 100 O, and a uniform background cancels any charge. Its O are matched to the perfect film's by the least movement, which also names any vacant site, and a distance from the defect is from the nearest of that site and its H. r²SCAN and LAK are meta-GGAs, and HSE06 is a screened hybrid. A shift is a core electron's binding energy, as XPS sees it, less its element's mean in the perfect cell. An initial-state shift has no hole, and is that of the depth of r²SCAN's 1s level, for the metals too. A shift with the hole comes from the cost in total energy of taking an electron from one atom's O 1s, In 3d, Ga 2p or Zn 2p shell and out of the cell, while the valence electrons relax, without spin, and the atoms and the other core electrons are held. That cost less the 1s level's depth is set against its mean over eight O, or two atoms of that metal, drawn at random from the perfect cell, and the difference is added to the initial-state shift. A defect's cell is aligned with the perfect one on the levels of the half of the atoms that lie furthest from the defect. The atoms described are any hydroxyl's O, the nearest metal to any H on metal and, where electrons are trapped, the nearby metal or pair of metals whose spheres gain most s electrons in r²SCAN. Beside an H, those must also match the metals that hold the electrons in our DFT code. If that leaves no O or no metal, the most changed one is added, which is that within 4 Å whose 1s level the defect moves most, up or down. In, Ga and Zn count as bonded to O within 2.65, 2.35 and 2.5 Å, and to H within 2.45, 2.2 and 2.25, and H to O within 1.3.", "film's_making": "The film is modelled by 8 cubic, periodic and stoichiometric cells of 162 atoms, with no surface and no hydrogen of their own. A learned potential cooled each from a melt, at 30 K/ps from 1,900 to 700 K, at no pressure. Most compositions were cooled more slowly, but those like this one then tend to crystallise. r²SCAN relaxed the cells to zero pressure, though a cube keeps a shear stress of about 1 GPa, and aged them: it put a vacancy (neutral, and +2) or a proton at each O, or a hydride beside each metal atom, relaxed, undid that and relaxed again, and kept any form that was over 0.04 eV lower with no O–O or metal–metal bond. A wider search can still find lower ones. A sputtered or ALD film isn't made so, and its structure may differ.", "known_errors": "An initial-state shift can have the wrong sign beside a defect: in our first 450 or so defects, r²SCAN's hole added 0.4 to 1.0 eV at a hydroxyl, and took 0.3 to 1.0 eV from a metal with trapped electrons, 0.2 ± 0.1 from a hydride's metal and 0.1 ± 0.2 from an O beside a vacancy. Beside a charged defect that was alone, with no free carriers, the shifts would be roughly 0.2 eV higher for each positive charge and lower for each negative one, which can be 100% of them, and that isn't added. The few drawn atoms leave the zero of the shifts with a hole unsure by about 0.04 eV, or 8% of a shift of 0.5 eV. In five defects' cells, a cutoff of 600 eV or four k-points moved r²SCAN's shifts by at most 0.01 eV, or 2% of their mean size. Between gases, such shifts were within about 5% of those of PySCF with all electrons, though each metal had only two or three gases. No larger cell was tried, and no second code has repeated a film.", "lab_check": "Against hydroxyls' measured O 1s shifts in eight crystalline hydroxides and oxyhydroxides, r²SCAN's were 14% (0.16 eV) off on average, mostly too small, which passes our bar of 25%. LAK's and HSE06's were 12% off. In amorphous InGaZnO₄, ZnGa₂O₄ and ZnAl₂O₄, seven separations of O 1s from a metal's line, less the same in that metal's own oxide, were 92% (0.23 eV) off in r²SCAN, which misses that bar, though the sources themselves scatter by 0.1 to 0.3 eV. The shifts of metal–metal bonds in GaSe and InSe had the right sign and were 33% too small, but are too few for a test. No shift at a vacancy or a hydride was checked.", "series": "XPS shifts: single H atoms in oxygen vacancies in amorphous In–Ga–Zn oxide (In:Ga:Zn = 1:1:2)", "cell": {"name": "cell 4, site 85", "atoms_with_no_defect": "In18 Ga18 Zn36 O90", "side_Å": 12.73, "film's_density_g/cm³": 5.67}, "charge": "+1", "hydrogen_is": "H on metal", "metals_about_the_vacant_site_in_the_perfect_film": "GaZn2", "atoms_within_4_Å_of_the_defect_or_described_below,_by_their_numbers_in_this_cell,_xyz_in_Å": "the vacant site: 0.29 0.29 0.07; H 161: 0.00 0.00 0.00; Ga 20: -0.33 -0.79 1.43; Zn 39: -0.06 -0.59 -1.67; Zn 67: 2.70 0.93 0.28; O 86: 1.00 -2.04 1.62; O 154: -0.48 0.40 2.79; O 136: -2.11 -1.27 1.41; O 121: 1.77 -1.02 -2.10; O 146: -1.70 -1.54 -1.93; O 109: 2.28 2.40 1.41; O 74: -0.01 0.73 -3.16; Zn 70: -2.28 -2.32 -0.22; O 132: 2.79 2.08 -1.30; O 141: 3.67 -0.62 0.13; Zn 54: 0.79 3.69 0.88; O 96: -0.93 3.75 0.07", "atoms": [{"line": "O 1s of atom 141", "is": "the most changed O within 4 Å", "neighbours_(and_how_many_O_each_metal_has)": "Zn at 1.83 Å (3 O), Ga at 1.85 Å (4 O), Zn at 1.95 Å (5 O)", "from_the_defect_Å": 3.5, "in_the_perfect_film": "Ga at 1.83 Å (4 O), Zn at 1.94 Å (4 O), Zn at 1.94 Å (5 O)", "moved_from_there_Å": 0.19, "initial-state_shift_in_r²SCAN_eV": -0.17, "of_which_the_change_from_the_perfect_film_eV": 0.42, "shift_with_the_hole_eV": {"r²SCAN": -0.13, "LAK": -0.13, "HSE06": -0.16}}, {"line": "Ga 2p of atom 20", "is": "the nearest metal to an H on metal", "neighbours": "O at 1.81, 1.84 and 1.85 Å; H at 1.66 Å; nearest metal Zn at 2.98 Å", "from_the_defect_Å": 1.66, "in_the_perfect_film": "O at 1.82, 1.82, 1.87 and 1.88 Å; nearest metal Zn at 3.02 Å", "moved_from_there_Å": 0.11, "initial-state_shift_in_r²SCAN_eV": 0.6, "of_which_the_change_from_the_perfect_film_eV": 0.72, "shift_with_the_hole_eV": {"r²SCAN": 0.43, "LAK": 0.41, "HSE06": 0.49}}], "other_atoms_within_4_Å": {"columns": "the atom (and its neighbours), its distance from the defect in Å, its initial-state shift in r²SCAN, and the change in that from the perfect film, in eV", "rows": ["Zn 39 (3 O and 1 H, was 4 O) 1.77 0.57 0.97", "Zn 67 (3 O, was 4 O) 2.50 0.62 1.17", "O 86 (InGa2) 2.79 0.17 0.16", "O 154 (Ga2Zn) 2.83 0.36 0.30", "O 136 (InGaZn2) 2.84 0.30 0.10", "O 121 (InGaZn2) 2.93 -0.34 0.17", "O 146 (GaZn2) 2.99 0.15 0.10", "O 109 (InZn3) 3.20 0.29 0.41", "O 74 (InGaZn2) 3.24 0.01 0.05", "Zn 70 (4 O) 3.26 0.28 0.04", "O 132 (In2Zn2) 3.36 -0.40 0.17", "Zn 54 (4 O) 3.53 0.03 0.13", "O 96 (InZn2) 3.67 -0.46 0.01"]}, "initial-state_shifts_in_r²SCAN_of_the_cell's_89_O": {"mean_change_from_the_perfect_film_of_the_10_within_4_Å_eV": 0.19, "greatest_eV": {"here": 0.82, "at_the_same_sites_in_the_perfect_film": 0.8}, "number_over_+0.8_eV": {"here": 1, "at_the_same_sites_in_the_perfect_film": 0}}, "rough_addition_to_the_shifts_beside_the_defect_if_it_were_alone,_with_no_background_or_free_carriers,_as_a_point_charge_in_the_film's_calculated_static_permittivity_eV": 0.23, "mean_seconds_for_one_hole_on_16_vCPUs,_with_the_last_two_starting_from_r²SCAN's_orbitals": {"the start in PBEsol": 256, "r²SCAN": 458, "LAK": 428, "HSE06": 2430}, "run_times": ["r²SCAN ground state, with core levels and field gradients, in VASP, 2 runs (162 atoms): 636 to 663 s each on 16 vCPUs (AMD EPYC, Intel Xeon).", "single points with a core hole in r²SCAN, then LAK, then HSE06, in VASP, 2 runs (162 atoms): 2,472 to 4,679 s each on 16 vCPUs (AMD EPYC, Intel Xeon).", "LAK ground state, with core levels and field gradients, in VASP (162 atoms): 856 s on 16 vCPUs (AMD EPYC).", "HSE06 ground state, with core levels and field gradients, in VASP (162 atoms): 3,171 s on 16 vCPUs (AMD EPYC)."]}